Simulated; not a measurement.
{"formula": "ScZrGe2", "space_group": "Amm2", "property": "plasma frequency and Fermi velocity", "method": {"name": "r²SCAN", "program": "The DFT code and BoltzTraP2 26.3.1", "known_error": "In our tests on 28 metals, its plasma frequencies missed the measured ones by 13% in the median and were mostly too high, most of all in the magnets Fe and FeSn, at 1.7 and 2.6 times the measured."}, "notes": ["BoltzTraP2 interpolated the bands from 1120 irreducible k-points. The sums over the Fermi surface are at 300 K, without spin–orbit coupling. The plasma frequency is Drude's, unscreened. All electrons are taken to have one mean free path λ, which isn't calculated. Correlations that make electrons heavier are left out."], "values": {"plasma_frequency_eV": 3.31, "rms_fermi_velocity_1e5_m_per_s": 4.69, "resistivity_times_mean_free_path_1e-16_ohm_m2": 21.6, "lowest_plasma_frequency_eV": 2.23, "highest_plasma_frequency_eV": 4.42, "resistivity_times_mean_free_path_along_best_axis_1e-16_ohm_m2": 12.1, "resistivity_times_mean_free_path_along_worst_axis_1e-16_ohm_m2": 46.5}, "structure": {"cell": {"a": 3.841, "b": 3.893, "c": 10.113}, "sites": [["Sc", "2a", 0, 0, 0], ["Zr", "2b", 0.5, 0, 0.2744], ["Ge", "2a", 0, 0, 0.7303], ["Ge", "2b", 0.5, 0, 0.5476]], "relaxed_in": "r²SCAN", "starting_structure": "a calculated one from the Alexandria database"}, "ground_state": {"method": "r²SCAN", "program": "dft", "energy_above_hull_meV_per_atom": 3, "magnetic_order": "none"}, "notes_on_the_results": {"notes": ["The plasma frequency is 4.42 eV along a, 2.91 along c and 2.23 along b, with a root mean square of 3.31. On their own k-mesh, these sums have 0.36 states per eV and atom at the Fermi level.", "The resistivity times λ is 12.1 × 10⁻¹⁶ Ω m² along a, 28.9 along c and 46.5 along b, with a harmonic mean of 21.6."]}, "run_times": {"this_property": ["r²SCAN single point with band energies, 4 runs (4 atoms, 576 k-points): from 17 s (bands at 320 k-points) to 28 s (bands at 440 k-points) on 4 vCPUs (AMD EPYC), summing to 81 s.", "r²SCAN single point with band energies (4 atoms, 576 k-points, bands at 1,120 k-points): 13 s on 16 vCPUs (AMD EPYC).", "BoltzTraP2, band interpolation and Boltzmann transport, 3 runs (4 atoms, 3 bands): from 3 s (170 irreducible k-points) to 8 s (1,120 irreducible k-points) on 4 vCPUs (Intel Xeon), summing to 14 s.", "Together these used 9.8 vCPU-minutes."]}}